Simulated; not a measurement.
{"formula": "Sr3Mg4In4", "space_group": "Immm", "property": "surface energy and work function", "of": {"face": "(0 0 1)", "terminations": ["Sr, with 2 Mg at 0.77 Å beneath it as cut", "SrIn2, with Sr at 2.04 Å beneath it as cut"]}, "method": {"name": "r²SCAN on a slab", "program": "dft", "known_error": "In our r²SCAN tests, work functions were 0.2 eV too low on average and up to 0.7 (37 faces of 16 crystals), and five elements' mean surface energies within 21% of measurement; compounds' are untested."}, "notes": ["The surface stress is rough: in our test on one face of a metal, it went from 0.8 to 1.9 N/m with the mesh and the thickness.", "The cut breaks 12.6 Sr–In (3.51 to 3.57 Å), 10.1 Sr–Mg (4.03 Å), 5.0 Mg–In (3.00 Å) and 2.5 Sr–Sr (4.08 Å) bonds per nm², for the two new faces together.", "The slab's two sides differ, so its energy and stress are their means, and any pair of numbers is in the order of the terminations.", "The slab is bare and stoichiometric. A learned potential (PET-OMat) chose its cut and starting positions, from which r²SCAN relaxed it, with its middle held. A reconstruction may have been missed, and no other thickness was tried."], "values": {"mean_surface_energy_J_per_m2": 0.72, "work_function_eV": [2.6, 3.51], "mean_tensile_surface_stress_averaged_over_directions_N_per_m": 0.2, "outer_atoms_move_out_from_slab_middle_A": [{"Sr": -0.06}, {"Sr": -0.07, "In": -0.03}]}, "structure": {"cell": {"a": 4.87, "b": 8.136, "c": 16.284}, "sites": [["Sr", "2a", 0, 0, 0], ["Sr", "4j", 0.5, 0, 0.3747], ["Mg", "8l", 0, 0.3096, 0.3272], ["In", "4h", 0, 0.1829, 0.5], ["In", "4i", 0, 0, 0.2193]], "relaxed_in": "r²SCAN", "starting_structure": "a calculated one from the Alexandria database", "slab": {"atoms": 22, "thickness_A": 16.3, "surface_cell": {"a": 4.87, "b": 8.14, "gamma": 90.0}}}, "ground_state": {"method": "r²SCAN", "program": "dft", "energy_above_hull_meV_per_atom": 13, "magnetic_order": "none"}, "notes_on_the_results": {"notes": ["Another cut of this face gives 0.73 J/m², as the mean of its two sides."]}, "run_times": {"this_property": ["The learned potential PET-OMat, first guess at the structure, which DFT may not use (11 atoms): 9 s on 4 vCPUs (Intel Xeon).", "The learned potential PET-OMat, screening and relaxations of candidate slabs, 3 runs (at most 112 atoms): from 42 s (1 face) to 5.1 min (13 faces) on 16 vCPUs (Intel Xeon), summing to 6.6 min.", "r²SCAN relaxation in a fixed cell, 4 runs (cell with vacuum): from 29 s (22 atoms, 40 k-points, 4 steps) to 85 s (44 atoms, 16 k-points, 5 steps) on 16 vCPUs (AMD EPYC), summing to 3.3 min.", "r²SCAN single point, 7 runs: from 30 s (11 atoms, 660 k-points) to 62 s (11 atoms, 756 k-points) on 16 vCPUs, summing to 5.8 min.", "Together these used 4.2 vCPU-hours.", "These runs were for 4 cuts of its faces together."]}}